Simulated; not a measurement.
{"formula": "K3BiPu3Se8", "space_group": "R-3m", "property": "band gap", "method": {"name": "HSE06, without phonons or spin–orbit coupling", "program": "dft", "known_error": "In our tests HSE06 left no gap in two magnets that are measured to have one of about 1 eV or more."}, "notes": ["The calculation keeps the crystal's symmetry, so it could miss a gap that needs orbitals or charges to order, or atoms to pair.", "The remaining notes are on the crystal's structure and ground state.", "A partly filled 5f shell has several states in r²SCAN, and a calculation can end in one that is up to 0.1 eV per atom above the lowest, with another gap and another ranking of the magnetic orders.", "r²SCAN puts the filled 5f levels of plutonium too high and the empty ones too low, which can close a gap.", "r²SCAN+rVV10 can give a metal moments that are too large, or that the real one lacks, and can choose the wrong order."], "caution": "The crystal's structure or ground state is in some doubt; see the notes after the results.", "structure": {"cell": {"a": 8.447, "c": 22.73}, "sites": [["K", "9d", 0.5, 0, 0.5], ["Bi", "3a", 0, 0, 0], ["Pu", "9e", 0.5, 0, 0], ["Se", "6c", 0, 0, 0.2638], ["Se", "18h", 0.1624, 0.8376, 0.5968]], "relaxed_in": "r²SCAN+rVV10", "starting_structure": "a calculated one from the Alexandria database"}, "values": {"band_gap_eV": 0.0}, "ground_state": {"method": "r²SCAN+rVV10", "program": "dft", "energy_above_hull_meV_per_atom": 22, "band_gap_eV": 0.0, "band_gap_with_spin_orbit_eV": 0.0, "magnetic_order": "antiferromagnetic"}, "notes_on_the_results": {"notes": ["The remaining notes are on the crystal's structure and ground state.", "The ground state's moments on plutonium are the spins alone, without the orbital moments that spin–orbit coupling brings. The real moments on plutonium, and their order, may be quite different, or they may vanish."]}, "run_times": {"this_property": ["HSE06 single point with band energies, 2 runs (30 atoms, 4 k-points, bands at 3 k-points, spin-polarised): 16 to 31 min each on 32 vCPUs (Intel Xeon).", "PBEsol+U single point, 3 runs (30 atoms, 4 k-points, spin-polarised): 62 s to 3.0 min each on 4 vCPUs (Intel Xeon), summing to 5.8 min.", "PBEsol+U search for the lowest filling of the orbitals (30 atoms, 4 k-points, spin-polarised, light settings): 3.8 min on 16 vCPUs (Intel Xeon).", "Together these used 27 vCPU-hours."]}}